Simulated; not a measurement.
{"formula": "Li2Ac3Tl4", "space_group": "C2/m", "property": "magnetic ground state among collinear orders", "method": {"name": "r²SCAN", "program": "dft", "known_error": "On metals with no moment on V to Ni or in an f shell in our tests, it told rightly whether a magnet has a net moment or is an antiferromagnet in 4 of 7, gave moments to 7 of 18 that have no magnetic order, and made weak magnets' moments several times too large."}, "notes": ["The moments are spins alone, and a site's is that within a sphere whose radius is about 0.4 of its atom's shortest bond.", "A label such as Ac1 counts that element's sites, in the structure's order.", "The values with spin–orbit coupling rest on a further run, with no atom moved and the spins started along c. All the others leave it out.", "The polarisation is averaged over about 0.1 eV."], "caution": "Some of these results are doubtful; see the notes after them.", "structure": {"cell": {"a": 11.885, "b": 5.091, "c": 9.84, "beta": 113.24}, "sites": [["Li", "4i", 0.3916, 0, 0.72], ["Ac", "2a", 0, 0, 0], ["Ac", "4i", 0.3354, 0, 0.3428], ["Tl", "4i", 0.0487, 0, 0.371], ["Tl", "4i", 0.2644, 0, 0.914]], "relaxed_in": "r²SCAN", "starting_structure": "a calculated one from the Open Quantum Materials Database"}, "values": {"magnetic_order": "ferromagnetic", "kind_of_order_is_decided_in_this_method": false, "net_moment_μB_per_formula_unit": 0.72, "magnetisation_T": 0.031, "site_moments_μB": {"Ac1": 0.08, "Ac2": 0.07}, "spin_polarisation_at_fermi_level_percent": 38, "with_spin_orbit": {"net_spin_moment_μB_per_formula_unit": 0.69}, "without_it_on_the_same_k_points": {"net_spin_moment_μB_per_formula_unit": 0.69}, "list_of_orders": [{"order": "parallel spins", "energy_meV_per_magnetic_atom": -4.5}, {"order": "no moments", "energy_meV_per_magnetic_atom": 0}]}, "ground_state": {"method": "r²SCAN", "program": "dft", "energy_above_hull_meV_per_atom": 7}, "notes_on_the_results": {"notes": ["By their coarse meshes of k-points, the list's energies can be several meV off.", "The magnetic order is undecided, since the lowest states are too close to rank with confidence. One of them has no moments, and the values are for another. DFT often gives a metal weak moments that the real one lacks, so this one's may not be real.", "This is the lowest state found from eight collinear starts. The list's distances and energies, per Ac, are from rougher runs with fewer k-points, on the structure relaxed from parallel spins. With the two compared states relaxed and with the full k-points, the best other state lies 3.3 meV per Ac higher."]}}